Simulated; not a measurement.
{"formula": "Ba2ScAlS5", "space_group": "Cmc2_1", "property": "large polarons", "method": {"name": "r²SCAN+rVV10, by Fröhlich's model and Feynman's solution of it, from the band masses, the Born charges and the vibrations at Γ, with the response to a field in r²SCAN", "program": "dft", "known_error": "In our tests on six simple semiconductors and halides, the electrons' coupling lay within 20% of the value that follows from measurements in five (listed by Devreese, arXiv:cond-mat/0004497) and was half of it in CuCl (whose measured phonon we took from memory), and holes, edges of d or f bands and compounds of Pb, Bi or Po weren't tested."}, "notes": ["Masses are in electron masses, at the polar phonons' energy from each band edge, and α is the Fröhlich coupling. The model leaves out short-range forces, which can trap a carrier whatever its α.", "Here k is in the reciprocal vectors of the cell that is given.", "The remaining notes are on the crystal's structure and ground state.", "The gap in r²SCAN+rVV10 is typically 20 to 30% too narrow, by our tests."], "values": {"electron_frohlich_coupling": 1.92, "electron_polaron_binding_meV": 65, "electron_polaron_mass_m_e": 0.87, "hole_frohlich_coupling": 3.09, "hole_polaron_binding_meV": 109, "hole_polaron_mass_m_e": 4.3, "mean_longitudinal_polar_phonon_meV": 33}, "structure": {"cell": {"a": 3.941, "b": 17.802, "c": 12.74}, "sites": [["Ba", "4a", 0, 0.119, 0], ["Ba", "4a", 0, 0.1318, 0.3665], ["Sc", "4a", 0, 0.2084, 0.6605], ["Al", "4a", 0, 0.438, 0.2506], ["S", "4a", 0, 0.0507, 0.654], ["S", "4a", 0, 0.2945, 0.0309], ["S", "4a", 0, 0.3148, 0.3021], ["S", "4a", 0, 0.3452, 0.6802], ["S", "4a", 0, 0.4995, 0.4004]], "relaxed_in": "r²SCAN+rVV10", "starting_structure": "a calculated one from the Alexandria database"}, "ground_state": {"method": "r²SCAN+rVV10", "program": "dft", "energy_above_hull_meV_per_atom": 21, "magnetic_order": "none"}, "notes_on_the_results": {"notes": ["ε∞ is 5.09 and ε₀ is 12.2, and 1/ε∞ − 1/ε₀, as a mean over directions, is 0.115. The longitudinal polar modes that screen most lie between 15 and 53 meV. One mean stands for them only roughly.", "Electrons, at the zone-boundary point k = (0, 1, 0): the conductivity mass is 0.58, and α uses ⟨√m⟩² = 0.63. Summed over the polar modes, α is 1.92, and with a mean phonon of 33 meV the length √(ħ/2mω) is 13.5 Å. The polaron is bound by 65.1 meV, and its mass is 0.87. With the band's anisotropy, the coupling is taken to add to the polaron's mass as α = 2.12 would in a round band. By direction and band, the masses run from about 0.34 to 1.5 or more, so one mass stands for them only roughly.", "Holes, at Γ: the conductivity mass is 1.8, and α uses ⟨√m⟩² = 1.7, over 2 bands. Summed over the polar modes, α is 3.09, and with a mean phonon of 34 meV the length √(ħ/2mω) is 8.2 Å. The polaron is bound by 109 meV, and its mass is 4.3. With the band's anisotropy, the coupling is taken to add to the polaron's mass as α = 3.89 would in a round band. The bands' mixing, which is left out, would make the polaron heavier. By direction and band, the masses run from about 0.39 to 7.2 or more, so one mass stands for them only roughly."]}, "run_times": {"this_property": ["r²SCAN+rVV10 finite-difference Γ-point phonons with their ground state (18 atoms, 40 k-points): 3.5 min on 16 vCPUs (Intel Xeon).", "r²SCAN DFPT permittivity and Born charges with their ground state (18 atoms, 40 k-points, further k-points of its own for the field's response): 29 s on 16 vCPUs (AMD EPYC).", "r²SCAN+rVV10 single point with band energies, 2 runs (18 atoms, 24 k-points, bands at 56 k-points): 15 to 20 s each on 16 vCPUs.", "Together these used 73 vCPU-minutes."]}}